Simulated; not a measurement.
{"formula": "CaCu(SeO3)2", "space_group": "C2/c", "property": "relaxed structure and formation energy", "method": {"name": "r²SCAN+U (U = 3 eV on Cu)", "program": "dft", "known_error": "On oxides, oxysalts and halides of mono- and divalent Cu in our tests, each left out of the fit of its elements' energies, it missed measured formation enthalpies by 0.02 eV per atom on average. Its competing phases and elements may have used one too. Put on one zero, their energies agreed within 0.13 meV per atom in nine of ten, but about one magnetic run in fifty ended in another state."}, "notes": ["A learned potential took the relaxation's first steps, and DFT finished it. No distortion of lower symmetry was looked for, except any that an order of spins or orbitals brings, so the crystal may be unstable against one.", "The hull is built from a list of measured and predicted phases of these elements, in the same method. Most of those were relaxed by a learned potential and then loosely by DFT, which in a few left the potential's cell as it was.", "The energies of the metals with a U, and of O₂, F₂ and Cl₂, each have a shift that is fitted to measured formation enthalpies.", "A label such as O1 counts that element's sites, in the structure's order.", "The formation energy is relative to fcc Ca, Cu's fitted energy, trigonal Se and O₂'s fitted energy.", "Our list of phases has no other structure of this formula, so none was compared.", "Its gap is called direct or indirect in the zone of the magnetic cell, which is twice as large as the crystal's primitive cell and folds its bands.", "In our tests on ten oxides and oxychlorides of divalent Cu, the gap in r²SCAN with a U missed measured ones by 0.4 eV on average, and was from 1.0 too narrow to 0.4 too wide.", "r²SCAN+U can choose the wrong magnetic order, or give one to a crystal that really has none."], "caution": "Some of these results are doubtful; see the notes after them.", "structure": {"cell": {"a": 7.795, "b": 5.13, "c": 14.197, "beta": 89.73}, "sites": [["Ca", "4e", 0, 0.0666, 0.25], ["Cu", "4a", 0, 0, 0], ["Se", "8f", 0.1477, 0.4992, 0.098], ["O", "8f", 0.0476, 0.2044, 0.6117], ["O", "8f", 0.0271, 0.2926, 0.4132], ["O", "8f", 0.2037, 0.4285, 0.208]], "relaxed_in": "r²SCAN+U (U = 3 eV on Cu)", "before_relaxation": {"source": "a calculated one from the Open Quantum Materials Database", "space_group": "C2/c", "cell": {"a": 7.649, "b": 5.172, "c": 14.133, "beta": 90.23}, "sites": [["Ca", "4e", 0, 0.0664, 0.25], ["Cu", "4a", 0, 0, 0], ["Se", "8f", 0.1457, 0.4996, 0.0983], ["O", "8f", 0.0351, 0.2072, 0.6119], ["O", "8f", 0.0346, 0.2886, 0.4132], ["O", "8f", 0.2033, 0.4299, 0.2109]]}}, "values": {"formation_energy_eV_per_atom": -1.503, "energy_above_hull_meV_per_atom": 4, "band_gap_eV": 2.35, "gap_is_direct": false, "least_direct_gap_eV": 2.37, "density_g_per_cm3": 4.18, "volume_Å3_per_atom": 14.19, "magnetic_order": "antiferromagnetic", "kind_of_order_is_decided_in_this_method": true, "net_moment_μB_per_formula_unit": 0.0, "dimensions_of_bonding": 3, "is_polar": false, "nearest_neighbours_Å": {"Se–O": 1.66, "Cu–O": 1.94, "Ca–O": 2.43}, "neighbours": {"Ca": "8 O at 2.43 to 2.60 Å", "Cu": "4 O (2 at 1.94 and 2 at 1.95 Å) [CuO₄ square, angles 85 to 95°]", "Se": "3 O (1 at 1.66, 1 at 1.72 and 1 at 1.73 Å) [SeO₃ trigonal pyramid]", "O1": "1 Se at 1.72 Å, 1 Cu at 1.94 Å (Se–O–Cu 118°) and 1 Ca at 2.43 Å", "O2": "1 Se at 1.73 Å, 1 Cu at 1.95 Å (Se–O–Cu 116°) and 1 Ca at 2.60 Å", "O3": "1 Se at 1.66 Å and 2 Ca at 2.49 and 2.51 Å"}, "shortest_distances_of_other_pairs_Å": {"Ca–Cu": 3.57}, "lowest_mixture_of_other_formulas": [{"formula": "Ca2(Se2O5)(SeO3)", "space_group": "P-1", "share_of_atoms": 0.65, "formation_energy_eV_per_atom": -1.85, "structure_is_from": "the Materials Project"}, {"formula": "Cu2O(SeO3)", "space_group": "P2_1/c", "share_of_atoms": 0.35, "formation_energy_eV_per_atom": -0.869, "structure_is_from": "the Materials Project"}], "energy_above_that_mixture_meV_per_atom": 4}, "notes_on_the_results": {"notes": ["Occupations of the d shells' natural orbitals, out of 1 for each spin, with U = 3 eV on Cu: Cu, majority 1.00 × 3, 0.99, 0.98 and minority 1.00 × 3, 0.98, 0.36.", "The electrons with a U may settle in several states, and this is the lowest that a search found in this cell."]}, "run_times": {"relaxation_and_ground_state": ["The learned potential PET-MAD, first guess at the structure, which DFT may not use (20 atoms): 18 s on 4 vCPUs (AMD EPYC).", "r²SCAN+U single point, 5 runs (20 atoms): from 13 s (30 k-points, light settings) to 25 s (36 k-points, spin-polarised, light settings) on 4 vCPUs (AMD EPYC), summing to 1.7 min.", "r²SCAN+U single point, 18 runs (spin-polarised): from 9 s (20 atoms, 30 k-points, light settings) to 2.6 min (80 atoms, 48 k-points) on 16 vCPUs (AMD EPYC), summing to 9.5 min.", "r²SCAN+U search for the lowest filling of the orbitals (20 atoms, 9 k-points, spin-polarised, light settings): 15 s on 4 vCPUs (AMD EPYC).", "r²SCAN+U search for the lowest filling of the orbitals (40 atoms, 6 k-points, spin-polarised, light settings): 12 s on 16 vCPUs (AMD EPYC).", "r²SCAN+U relaxation (20 atoms, 30 k-points, spin-polarised, 6 steps): 16 s on 16 vCPUs (AMD EPYC).", "r²SCAN+U single point with band energies, 2 runs (40 atoms, 96 k-points, spin-polarised): 95 s (bands at 38 k-points) and 2.1 min (bands at 77 k-points) on 16 vCPUs (AMD EPYC).", "Together these used 3.8 vCPU-hours."]}}